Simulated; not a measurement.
{"formula": "ThNi4Cd", "space_group": "F-43m", "property": "plasma frequency and Fermi velocity", "method": {"name": "r²SCAN", "program": "The DFT code and BoltzTraP2 26.3.1", "known_error": "In our tests on 28 metals, its plasma frequencies missed the measured ones by 13% in the median and were mostly too high, most of all in the magnets Fe and FeSn, at 1.7 and 2.6 times the measured."}, "notes": ["BoltzTraP2 interpolated the bands from 84 irreducible k-points. The sums over the Fermi surface are at 300 K, without spin–orbit coupling. The plasma frequency is Drude's, unscreened. All electrons are taken to have one mean free path λ, which isn't calculated. Correlations that make electrons heavier are left out."], "values": {"plasma_frequency_eV": 1.94, "rms_fermi_velocity_1e5_m_per_s": 2.32, "resistivity_times_mean_free_path_1e-16_ohm_m2": 31.7}, "structure": {"cell": {"a": 7.092}, "sites": [["Th", "4a", 0, 0, 0], ["Ni", "16e", 0.6234, 0.6234, 0.6234], ["Cd", "4c", 0.25, 0.25, 0.25]], "relaxed_in": "r²SCAN", "starting_structure": "a calculated one from the Open Quantum Materials Database"}, "ground_state": {"method": "r²SCAN", "program": "dft", "energy_above_hull_meV_per_atom": 6, "magnetic_order": "none"}, "notes_on_the_results": {"notes": ["On their own k-mesh, these sums have 0.40 states per eV and atom at the Fermi level."]}, "run_times": {"this_property": ["r²SCAN single point with band energies, 3 runs (6 atoms, 8×8×8 k-mesh): from 11 s (bands at 35 k-points) to 41 s (bands at 320 k-points) on 4 vCPUs (Intel Xeon), summing to 67 s.", "BoltzTraP2, band interpolation and Boltzmann transport, 2 runs (6 atoms, 7 bands): 3 s (35 irreducible k-points) and 3 s (84 irreducible k-points) on 4 vCPUs (AMD EPYC).", "Together these used 4.9 vCPU-minutes."]}}